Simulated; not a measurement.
{"formula": "LaPt", "space_group": "Cmcm", "property": "relaxed structure and ground state", "method": {"name": "PBE+D3", "program": "dft", "in_general": "The crystal is relaxed with density functional theory in a plane-wave PAW code, using PBE+D3, with spin. That is PBE, a GGA functional, with the D3(BJ) correction for dispersion forces. DFT starts from a learned potential's guess (PET-MAD or PET-OMat) where that lies near the starting structure, and from the starting structure too where the guess goes far. A few collinear magnetic orders are tried wherever a moment survives, and the relaxation keeps the starting symmetry unless such an order lowers it. All this is at 0 K, for perfectly ordered crystals, without zero-point energy, spin–orbit coupling or a Hubbard U."}, "values": {"volume_Å3_per_atom": 24.55, "density_g_per_cm3": 11.29, "formation_energy_eV_per_atom": -1.105, "band_gap_eV": 0.0, "magnetic_order": "none"}, "structure": {"cell": {"a": 3.937, "b": 11.014, "c": 4.53}, "sites": [["La", "4c", 0, 0.1359, 0.25], ["Pt", "4c", 0, 0.408, 0.25]], "relaxed_in": "PBE+D3", "starting_structure": "a calculated one from the Materials Project", "before_relaxation": {"space_group": "Cmcm", "cell": {"a": 3.985, "b": 11.166, "c": 4.546}, "sites": [["La", "4c", 0, 0.1356, 0.25], ["Pt", "4c", 0, 0.4088, 0.25]]}}, "notes_on_the_results": {"notes": ["Relaxed LaPt: space group Cmcm, 4 atoms in the primitive cell, 24.55 Å³ per atom, 11.29 g/cm³", "Neighbours: La has 7 Pt (1 at 3.00, 4 at 3.04 and 2 at 3.19 Å) and 8 La (2 at 3.75, 4 at 3.91 and 2 at 3.94 Å). Pt has 7 La (1 at 3.00, 4 at 3.04 and 2 at 3.19 Å) and 2 Pt at 3.04 Å.", "Formation energy: −1.105 eV per atom, from double hcp La (space group P6_3/mmc) and fcc Pt (space group Fm-3m).", "Magnetism: no moments. No lower state came from starting with parallel or opposed spins.", "Band gap (PBE+D3): none, so it is a metal. The density of states at the Fermi level, averaged over about 0.1 eV, is 0.72 per eV per atom."]}, "run_times": {"this_calculation": ["PBE+D3 single point, 11 runs: from 4 s (4 atoms, 320 k-points, light settings) to 15 s (8 atoms, 192 k-points, spin-polarised, light settings) on 4 vCPUs (AMD EPYC), summing to 85 s.", "PBE+D3 relaxation (4 atoms, 420 k-points, 5 steps): 9 s on 4 vCPUs (AMD EPYC).", "PBE+D3 relaxation (4 atoms, 2,160 k-points, 5 steps): 9 s on 16 vCPUs (AMD EPYC).", "PBE+D3 single point with band energies (4 atoms, 480 k-points, bands at 358 k-points): 10 s on 4 vCPUs (AMD EPYC).", "s-dftd3, D3 dispersion energies at several volumes (4 atoms): 1 s on 4 vCPUs (Intel Xeon).", "Together these used 9.4 vCPU-minutes."]}}